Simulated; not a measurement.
{"title": "On amorphous SiO₂ with 4.1 F per nm², one Si atom takes 1 Me₂amd in exchange for the surface's halide", "sort": "ligand exchange", "process": "A model of a step in thermal atomic layer etching. Materials and reagents are varied systematically, so this pair needn't be a known or workable etch.", "surface": "amorphous SiO₂ with 4.1 F per nm². The reacting atom is one of the top Si atoms, chosen for its bonds to F. It starts with 3 O and 1 F as neighbours, of which 1 F is terminal.", "notation": "Each energy is that of its equation's right side less the left, so it's negative where energy is released. What isn't in square brackets is a gas. Me₂amd is N,N'-dimethylacetamidinate.", "series": [{"series": "On fluorides and fluorinated surfaces, a metal atom takes 1 Me₂amd in exchange for the surface's halide", "what_changes": "the surface", "here": "amorphous SiO₂ with 4.1 F per nm²"}, {"series": "On amorphous SiO₂ with 4.1 F per nm², one Si atom takes 1 of an anionic ligand in exchange for the surface's halide", "what_changes": "the ligand", "here": "Me₂amd"}], "method": {"slab": "The slab was cut from a glass that the learned potential PET-MAD-S 1.6 quenched from the melt, and that r²SCAN+rVV10 relaxed to zero stress. Its lower part is held, and the cut bonds there are capped with H or OH. That potential chose which silanols to condense, and annealed the top, and r²SCAN+rVV10 then chose among several forms. F took the place of every silanol's OH, and one Si bears two. A search with that potential then led to a lower form of its top, which DFT confirmed and relaxed. For this record DFT relaxed all but the 43 held atoms of the slab's 95 (Si₂₉H₆O₅₄F₆), in a periodic cell of 12.05 by 12.04 Å at 91° (1.45 nm²) that is 30 Å high.", "dft": "Plane-wave PAW DFT in our DFT code, with a cutoff of 570 eV (around which the plane waves fade out), the Γ point alone, Gaussian smearing of 0.02 eV and a dipole correction. Each gas is one molecule in a box, at the same cutoff. Structures were converged on r²SCAN+rVV10's own forces, to 0.03 eV/Å unless a doubt says otherwise, by our optimiser, in which a learned potential only chooses the next point. Each energy is then a single point with a search for lower electronic states, magnetic ones included. The values in HSE06-D3(BJ), rev-vdW-DF2, RPBE and ωB97M-V are such single points on r²SCAN+rVV10's structures, and not those methods' own minima or saddles. RPBE has no dispersion term, so can put a state that dispersion binds, as it does a large adsorbed molecule, far too high.", "search": "Each changed surface was searched with the potential PET-MAD-S 1.6, learned from r²SCAN without spin, with D3(BJ) added, in 144 relaxations from random starts, short hot dynamics, ligands placed anew and hops of anions. Only forms in which every ligand is whole and bonded to the reacting atom, and no other metal atom has moved by over 1.6 Å, were counted. Molecules' shapes and spins were searched with the learned potential OrbMol-v2. DFT relaxed the lowest one or few of each, and its own lowest is given. A lower form may exist."}, "known_errors": ["This sort missed our check against the temperatures at which chlorosilanes and TiCl₄ begin to etch fluoride powders, which tests only an order. Over 17 cases, the energy of an atom's whole removal from one flat face in r²SCAN+rVV10 put 28 of 38 like pairs (74%) in the measured order, where the mark was 75% and chance gives 50%. Those cases rest on seven slabs, and no other ligand or sort of surface was tested.", "A search with twice the effort and another seed led DFT to a form of one of the changed surfaces over 0.1 eV lower in 11 of 46 repeated cases (by up to 1.33 eV). Those repeats were made without any deeper search. On halides, slabs with 1.5 to 2.1 times the atoms changed 12 cases' energies by 0.076 eV on average (2.1% of their mean size), and by at most 0.22. VASP, on the same structures and where it found the same total moments, changed 26 cases' energies by 0.035 eV on average (1.3% of their mean size), and by at most 0.18. A finer k-mesh changed 24 cases' energies by 0.007 eV on average (0.2% of their mean size), and by at most 0.08.", "With two or more ligands on the atom, one search alone can miss a far lower form. ", "Molecules and crystals passed our check of the changes between like cases, against measured or tabulated enthalpies, which include the vibrations that these energies lack. r²SCAN+rVV10's mean errors, with their shares of the enthalpies' mean size, were 0.17 eV (5%) for 19 sublimations of halides, 0.10 eV (9%) for 13 gaseous dimers and adducts, 0.31 eV (33%) for 9 gas reactions that each exchange two to four F for Cl (half of it from InF₃ alone) and 0.33 eV (35%) for 4 reactions that form gaseous acetylacetonates. In the first two groups its values mostly lie above the enthalpies. On r²SCAN+rVV10's structures the four shares were 4, 8, 50 and 52% in HSE06-D3(BJ); 11, 10, 39 and 46% in rev-vdW-DF2; 43, 42, 41 and 53% in RPBE; 4, 5, 35 and 24% in ωB97M-V.", "Energies are electronic ones, extrapolated to no smearing, with no zero-point, thermal or entropy terms and no spin–orbit coupling. They hold for this slab and coverage, and the slab's size wasn't varied for this case.", "These are differences between minima. No barrier was calculated, nor any decomposition of the ligands, and each gas is the one written molecule, though some would condense or form larger ones."], "values": [{"quantity": "energy to take up the last ligand from its acid", "definition": "[the starting surface] + H(Me₂amd) → [the surface with 1 Me₂amd on its Si atom and 1 F fewer] + HF", "eV": {"r²SCAN+rVV10": 0.53, "HSE06-D3(BJ)": 0.36, "rev-vdW-DF2": 0.45, "RPBE": 1.07, "ωB97M-V": 0.43}, "agreement": "The 4 methods with dispersion agree on the sign, and span 0.17 eV, or 32% of r²SCAN+rVV10's value. RPBE, without dispersion, has the same sign as r²SCAN+rVV10."}], "notes": ["In the search for the surface with 1 Me₂amd on its Si atom and 1 F fewer, the learned potential met a form 0.40 eV below its own lowest, in which a ligand was no longer bonded to the reacting atom, and which DFT didn't calculate. That form was passed over, so the state may be metastable."], "states": {"about": "All of these are r²SCAN+rVV10's, unless a key names another method. An atom's number is its place in the cell, and a bonded neighbour is any atom within about 1.3 times the sum of the covalent radii. A slab's gap and edges are those of the whole thin slab at its k-points, surface states and underside included, so they aren't the material's own. The dipole is the whole cell's, and is positive where its positive end is on top. Numbers differ from state to state. Positions are those of the reacting atom, its ligands and their bonded neighbours, or of the atoms around a vacancy, with the vacuum along +z.", "each": [{"state": "the starting surface", "formula": "Si₂₉H₆O₅₄F₆", "bonded_neighbours_Å": {"Si75": "F90 1.56, O89 1.61, O80 1.61, O73 1.61"}, "bonds_that_tie_it_to_the_surface_Å": {"Si75": [1.61, 1.61, 1.61]}, "bader_charges_e": {"Si75": 3.37}, "gap_eV": {"r²SCAN+rVV10": 6.57, "HSE06-D3(BJ)": 7.71}, "band_edges_from_the_vacuum_eV": {"r²SCAN+rVV10": {"highest_filled": -9.01, "lowest_empty": -2.44}, "HSE06-D3(BJ)": {"highest_filled": -9.99, "lowest_empty": -2.28}}, "dipole_e_Å": -1.03, "positions_Å": "O73 2.73 8.65 15.10; Si75 1.74 7.45 15.52; O80 0.31 8.04 15.96; O89 1.54 6.39 14.32; F90 2.35 6.68 16.74"}, {"state": "the surface with 1 Me₂amd on its Si atom and 1 F fewer", "formula": "Si₂₉C₄H₁₅N₂O₅₄F₅", "other_starts_relaxed_by_dft_lie_higher_by_eV": [0.0, 0.02, 0.29], "bonded_neighbours_Å": {"Si75": "O89 1.64, O73 1.65, O80 1.68, N99 1.77, N95 2.07, C97 2.39"}, "bonds_that_tie_it_to_the_surface_Å": {"Si75": [1.64, 1.65, 1.68]}, "ligands'_bonds_to_metal_atoms_Å": ["Me₂amd: N95–Si75 2.07, N99–Si75 1.77"], "rise_from_its_starting_place_Å": 0.03, "bader_charges_e": {"Si75": 3.32, "N95": -1.44, "N99": -1.55, "sum over the ligands": -0.73}, "gap_eV": {"r²SCAN+rVV10": 4.27, "HSE06-D3(BJ)": 5.07}, "band_edges_from_the_vacuum_eV": {"r²SCAN+rVV10": {"highest_filled": -5.7, "lowest_empty": -1.43}, "HSE06-D3(BJ)": {"highest_filled": -6.33, "lowest_empty": -1.25}}, "dipole_e_Å": -0.21, "positions_Å": "O73 2.76 8.63 15.15; Si75 1.90 7.28 15.55; O80 0.45 8.02 15.98; O89 1.31 6.41 14.29; N95 3.57 6.07 15.53; C96 4.54 5.41 14.69; C97 3.29 5.77 16.77; C98 3.96 4.83 17.69; N99 2.20 6.51 17.11; C100 1.59 6.55 18.42; H101 4.06 5.13 13.75; H102 5.37 6.08 14.46; H103 4.95 4.51 15.14; H104 3.26 4.04 17.99; H105 4.26 5.35 18.60; H106 4.84 4.37 17.24; H107 2.27 6.95 19.17; H108 0.72 7.20 18.36; H109 1.25 5.56 18.74"}, {"state": "H(Me₂amd)", "formula": "C₄H₁₀N₂", "other_starts_relaxed_by_dft_lie_higher_by_eV": [0.05], "bonded_neighbours_Å": {"H1": "N2 1.00"}, "bader_charges_e": {"H1": 0.39, "N6": -1.24}}, {"state": "HF", "formula": "HF", "bonded_neighbours_Å": {"H1": "F2 0.92"}, "bader_charges_e": {"H1": 0.72, "F2": -0.72}}]}, "notes_on_the_results": {"doubts": ["This is one patch of 1.5 nm² of one glass, whose sites differ from each other and from other patches'. It has strained small rings, and hollows about 5 Å deep. Its highest filled level lies at its back."]}, "run_times": ["r²SCAN+rVV10 relaxation in our DFT code, with the learned potential PET-MAD choosing the steps, 5 runs (95 to 109 atoms): 57 to 240 s each on 16 vCPUs (AMD EPYC, Intel Xeon).", "r²SCAN+rVV10 single point in our DFT code, with a search for lower electronic states, 5 runs (95 to 109 atoms): 69 to 515 s each on 16 vCPUs (AMD EPYC, Intel Xeon).", "search for low forms with the learned potential PET-MAD and D3(BJ) (95 atoms): 1,402 s on 32 vCPUs (Intel Xeon).", "rev-vdW-DF2 single point in our DFT code, with a search for lower electronic states, 2 runs (95 to 109 atoms): 50 to 52 s each on 16 vCPUs (AMD EPYC).", "RPBE single point in our DFT code, with a search for lower electronic states, 2 runs (95 to 109 atoms): 36 to 43 s each on 16 vCPUs (AMD EPYC).", "HSE06-D3(BJ) single point in our DFT code, with a search for lower electronic states (95 atoms): 13 s on one H200.", "ωB97M-V single point in our DFT code, with a search for lower electronic states (95 atoms): 22 s on one H200.", "search for low forms with the learned potential PET-MAD and D3(BJ) (109 atoms): 1,397 s on 16 vCPUs (Intel Xeon).", "HSE06-D3(BJ) single point in our DFT code, with a search for lower electronic states (109 atoms): 38 s on one H100.", "ωB97M-V single point in our DFT code, with a search for lower electronic states (109 atoms): 31 s on one H100.", "search for a molecule's low forms with the learned potential OrbMol-v2, 2 runs (2 to 16 atoms): 16 to 80 s each on 8 vCPUs (AMD EPYC).", "r²SCAN+rVV10 relaxation of a molecule in our DFT code, with the learned potential OrbMol-v2 choosing the steps, 3 runs (2 to 16 atoms): 12 to 30 s each on 16 vCPUs (AMD EPYC).", "r²SCAN+rVV10 single point of a molecule in our DFT code, with a search for lower electronic states, 3 runs (2 to 16 atoms): 32 to 47 s each on 8 vCPUs (AMD EPYC).", "rev-vdW-DF2 single point of a molecule in our DFT code, with a search for lower electronic states, 2 runs (2 to 16 atoms): 18 to 47 s each on 8 vCPUs (AMD EPYC).", "RPBE single point of a molecule in our DFT code, with a search for lower electronic states, 2 runs (2 to 16 atoms): 9 to 29 s each on 8 vCPUs (AMD EPYC).", "HSE06-D3(BJ) single point of a molecule in our DFT code, with a search for lower electronic states (16 atoms): 27 s on 16 vCPUs (AMD EPYC).", "ωB97M-V single point of a molecule in our DFT code, with a search for lower electronic states (16 atoms): 129 s on 16 vCPUs (AMD EPYC).", "HSE06-D3(BJ) single point of a molecule in our DFT code, with a search for lower electronic states (2 atoms): 19 s on 8 vCPUs (AMD EPYC).", "ωB97M-V single point of a molecule in our DFT code, with a search for lower electronic states (2 atoms): 66 s on 8 vCPUs (AMD EPYC)."]}